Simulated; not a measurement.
{"formula": "CrZr3S6", "space_group": "R-3", "property": "band gap", "method": {"name": "HSE06, without phonons or spin–orbit coupling", "program": "dft", "known_error": "In our tests HSE06 left no gap in two magnets that are measured to have one of about 1 eV or more."}, "notes": ["The calculation keeps the crystal's symmetry, so it could miss a gap that needs orbitals or charges to order, or atoms to pair.", "The remaining notes are on the crystal's structure and ground state.", "Without a U, r²SCAN can turn an insulating sulfide or selenide with moments into a metal, as r²SCAN did GaV₄S₈ in our tests, though most such metals had no gap in HSE06 either.", "r²SCAN can give a metal moments that are too large, or that the real one lacks, and can choose the wrong order."], "caution": "The crystal's structure or ground state is in some doubt; see the notes after the results.", "values": {"band_gap_eV": 0.0}, "structure": {"cell": {"a": 6.256, "c": 18.162}, "sites": [["Cr", "3a", 0, 0, 0], ["Zr", "3b", 0, 0, 0.5], ["Zr", "6c", 0, 0, 0.174], ["S", "18f", 0.0055, 0.326, 0.0826]], "relaxed_in": "r²SCAN", "starting_structure": "a calculated one from the Alexandria database"}, "ground_state": {"method": "r²SCAN", "program": "dft", "energy_above_hull_meV_per_atom": 6, "band_gap_eV": 0.0, "magnetic_order": "antiferromagnetic"}, "notes_on_the_results": {"notes": ["The remaining notes are on the crystal's structure and ground state.", "The Cr ions lie on a symmetry axis and, by a rough count from the net moment, may have their d level partly filled. Uniform strains that split it led to no clearly lower state, but no run started from a Jahn–Teller distortion that alternates from ion to ion. So r²SCAN could have missed a gap that needs such a distortion, or an order of the orbitals or charges."]}, "run_times": {"this_property": ["HSE06 single point with band energies (20 atoms, 49 k-points, bands at 7 k-points, spin-polarised): 1.9 min on 16 vCPUs (AMD EPYC).", "HSE06 single point with band energies (20 atoms, 49 k-points, bands at 7 k-points, spin-polarised): 70 s on 32 vCPUs (AMD EPYC).", "PBEsol+U single point, 6 runs (20 atoms, 16 k-points, spin-polarised): 10 to 25 s each on 4 vCPUs, summing to 1.9 min.", "PBEsol+U search for the lowest filling of the orbitals (20 atoms, 16 k-points, spin-polarised, light settings): 11 s on 4 vCPUs (Intel Xeon).", "Together these used 77 vCPU-minutes."]}}